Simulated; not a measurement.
{"formula": "Pd4GaSn2", "space_group": "P1", "property": "electric field gradients and quadrupole couplings", "method": {"name": "r²SCAN", "program": "our DFT code", "known_error": "In our tests on 74 crystals, 83 quadrupole couplings of various elements lay typically 10% from the measured ones, and within 25% four times in five, though small ones can be far off."}, "notes": ["The gradients are for atoms at rest. Vzz is the tensor's principal value of largest size. A coupling is the size of eQVzz/h, for the isotope's tabulated quadrupole moment Q (Stone, IAEA, INDC(NDS)-0833, 2021). A site's number counts its element's sites in the structure's order.", "Spin–orbit coupling is left out, which can move the gradients at and beside Sn. In our tests it moved some heavy elements' by next to nothing, and Bi's in Bi₂Se₃ by over half."], "caution": "Some of these results are doubtful; see the notes after them.", "values": {"sites": {"Pd1": {"Vzz_1e21_V_per_m2": 2.08, "asymmetry": 0.62, "isotope": "105Pd", "quadrupole_coupling_size_MHz": 33.2, "highest_NQR_line_MHz": 9.35}, "Pd2": {"Vzz_1e21_V_per_m2": 4.18, "asymmetry": 0.45, "isotope": "105Pd", "quadrupole_coupling_size_MHz": 66.8, "highest_NQR_line_MHz": 19.3}, "Pd3": {"Vzz_1e21_V_per_m2": -4.33, "asymmetry": 0.58, "isotope": "105Pd", "quadrupole_coupling_size_MHz": 69.1, "highest_NQR_line_MHz": 19.6}, "Pd4": {"Vzz_1e21_V_per_m2": -3.14, "asymmetry": 0.53, "isotope": "105Pd", "quadrupole_coupling_size_MHz": 50.2, "highest_NQR_line_MHz": 14.3}, "Pd5": {"Vzz_1e21_V_per_m2": 4.45, "asymmetry": 0.76, "isotope": "105Pd", "quadrupole_coupling_size_MHz": 70.9, "highest_NQR_line_MHz": 19.5}, "Pd6": {"Vzz_1e21_V_per_m2": 4.3, "asymmetry": 1.0, "isotope": "105Pd", "quadrupole_coupling_size_MHz": 68.7, "highest_NQR_line_MHz": 18.2}, "Pd7": {"Vzz_1e21_V_per_m2": 6.27, "asymmetry": 0.41, "isotope": "105Pd", "quadrupole_coupling_size_MHz": 100, "highest_NQR_line_MHz": 29.1}, "Pd8": {"Vzz_1e21_V_per_m2": -3.98, "asymmetry": 0.33, "isotope": "105Pd", "quadrupole_coupling_size_MHz": 63.5, "highest_NQR_line_MHz": 18.7}, "Ga1": {"Vzz_1e21_V_per_m2": -7.5, "asymmetry": 0.56, "Vzz_axis": "towards a neighbouring Pd", "isotope": "69Ga", "quadrupole_coupling_size_MHz": 31.0, "highest_NQR_line_MHz": 16.3}, "Ga2": {"Vzz_1e21_V_per_m2": -6.78, "asymmetry": 0.78, "Vzz_axis": "at 28° to its shortest bond (to Pd)", "isotope": "69Ga", "quadrupole_coupling_size_MHz": 28.1, "highest_NQR_line_MHz": 15.4}, "Sn1": {"Vzz_1e21_V_per_m2": -14.5, "asymmetry": 0.66}, "Sn2": {"Vzz_1e21_V_per_m2": -10.6, "asymmetry": 0.26}, "Sn3": {"Vzz_1e21_V_per_m2": -11.7, "asymmetry": 0.84}, "Sn4": {"Vzz_1e21_V_per_m2": 18.1, "asymmetry": 0.57}}}, "structure": {"cell": {"a": 5.761, "b": 6.944, "c": 7.135, "alpha": 107.21, "beta": 102.56, "gamma": 109.26}, "sites": [["Pd", "1a", 0, 0, 0], ["Pd", "1a", 0.115, 0.7571, 0.4277], ["Pd", "1a", 0.3719, 0.5979, 0.7351], ["Pd", "1a", 0.4043, 0.1898, 0.4245], ["Pd", "1a", 0.5331, 0.6212, 0.3769], ["Pd", "1a", 0.6028, 0.2167, 0.0818], ["Pd", "1a", 0.8217, 0.0392, 0.3755], ["Pd", "1a", 1.0575, 0.447, 0.9809], ["Ga", "1a", 0.3458, 0.8551, 0.1173], ["Ga", "1a", 1.0873, 0.3564, 0.3098], ["Sn", "1a", 0.2194, 0.1709, 0.7434], ["Sn", "1a", 0.6276, 0.0036, 0.6942], ["Sn", "1a", 0.725, 0.6382, 0.0734], ["Sn", "1a", 0.8616, 0.5506, 0.6462]], "relaxed_in": "r²SCAN", "starting_structure": "a calculated one from the Alexandria database"}, "ground_state": {"method": "r²SCAN", "program": "our DFT code", "energy_above_hull_meV_per_atom": 86, "magnetic_order": "none"}, "notes_on_the_results": {"notes": ["By Löwdin's projections, Ga1's p orbital along the axis of Vzz holds 0.82 electrons, and the two across it 0.67 each on average; Ga2's p orbital along the axis of Vzz holds 0.83 electrons, and the two across it 0.70 each on average. These counts move charge from anions to cations, so they compare only between sites with like neighbours, and to about 0.03 electron. In our tests an imbalance of under 0.2 electron followed the gradient poorly.", "The gradient at Pd1, Pd2, Pd3, Pd4, Pd5, Pd6, Pd7 and Pd8 is what is left of large parts that cancel. In our repeats of gradients over 0.3 × 10²¹ V/m² that passed our other checks, our DFT code's and VASP's sizes differed by over a quarter at 3 of 36 sites of Pd and 12 of 55 of Pt.", "At Pd1, Pd2, Pd3, Pd4, Pd5, Pd6, Pd7, Pd8, Sn1, Sn2, Sn3 and Sn4, a coarser mesh of k-points may change the gradient by up to a quarter, or by 0.04 × 10²¹ V/m² where it is small.", "Where the asymmetry is near 1, Vzz's sign and axis say little.", "The remaining notes are on the crystal's structure and ground state.", "The crystal's relaxation moved far from the starting structure."]}, "run_times": {"this_property": ["Our DFT code, r²SCAN single point with electric field gradients, 2 runs (14 atoms): 68 s (378 k-points) and 3.2 min (792 k-points) on 16 vCPUs (Intel Xeon).", "Our DFT code, r²SCAN single point (14 atoms, 392 k-points): 3.1 min on 16 vCPUs (Intel Xeon).", "Together these used 2.0 vCPU-hours."]}}